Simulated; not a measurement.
{"formula": "MgCoCl4", "space_group": "P2/m", "property": "one free layer's structure and bands, and the energy to peel it off the crystal", "method": {"name": "r²SCAN+U+rVV10 (U = 2.3 eV on Co), with HSE06 for the gap that is marked so", "program": "dft", "known_error": "Layers with moments or a Hubbard U are all but untested against measurement, and in our tests of r²SCAN+rVV10 on others its exfoliation energies lay within the wide scatter of measurements for three crystals and 35% under the one measurement for a fourth, the gaps of 11 monolayers were on average a fifth narrower than tunnelling spectra give on a substrate (which itself narrows them), and the ionisation energies of three dichalcogenides were within 0.15 eV of the usual values on a substrate, so that with the narrow gaps their affinities came out 0.4 to 0.6 eV too large, while wide-gap BN's ionisation energy was 1.5 eV too small. Those tests were all without HSE06."}, "notes": ["The gap is called direct or indirect in the zone of the layer's magnetic cell.", "X lies along the layer's a, and Y along its b.", "The layer's gap and levels depend on the Hubbard U, and on the program: in our tests on three such layers, two programs' gaps differed by 0.03 to 0.5 eV.", "The layer's values leave out spin–orbit coupling.", "The free layer keeps the order of spins that it has within the crystal, and no other was tried.", "The shortest contact between the crystal's layers is Cl–Cl.", "The layer was relaxed with about 14 Å of vacuum between its images, keeping its symmetry, and wasn't tested for distortions or unstable vibrations. Its cell is converged to about 0.3% by its stress, with any steps made between relaxations in fixed cells.", "The space group and the ground state are the bulk crystal's, as are the sizes of the errors in the later notes, though their warnings about the method hold for the layer too.", "The remaining notes are on the crystal's structure and ground state.", "In our tests on five chlorides and bromides, the gap in r²SCAN with a U was up to 1.5 eV too narrow.", "r²SCAN+U+rVV10 can choose the wrong magnetic order, or give one to a crystal that really has none."], "caution": "Some of these results are doubtful; see the notes after them.", "structure": {"free_layer": {"layer_group_in_its_standard_setting": "p2/m11", "cell": {"a": 3.588, "b": 12.415, "gamma": 90.0}, "columns": ["element", "x", "y", "height_Å", "moment_within_its_sphere_μB"], "atoms": [["Mg", 0.0, 0.0, 0.0, 0.0], ["Mg", 0.0, 0.5, 0.0, 0.0], ["Co", 0.5, 0.25, 0.0, -2.68], ["Co", 0.5, 0.75, 0.0, 2.68], ["Cl", 0.5, 0.0851, -1.363, -0.04], ["Cl", 0.5, 0.5851, -1.363, 0.04], ["Cl", 0.0, 0.3312, -1.344, -0.07], ["Cl", 0.0, 0.8312, -1.344, 0.07], ["Cl", 0.0, 0.1688, 1.344, -0.07], ["Cl", 0.0, 0.6688, 1.344, 0.07], ["Cl", 0.5, 0.4149, 1.363, -0.04], ["Cl", 0.5, 0.9149, 1.363, 0.04]], "relaxed_in": "r²SCAN+U+rVV10 (U = 2.3 eV on Co)"}, "bulk_crystal": {"cell": {"a": 6.207, "b": 3.588, "c": 5.776, "beta": 89.94}, "sites": [["Mg", "1a", 0, 0, 0], ["Co", "1e", 0.5, 0.5, 0], ["Cl", "2m", 0.3373, 0, 0.232], ["Cl", "2n", 0.1702, 0.5, 0.764]], "relaxed_in": "r²SCAN+U+rVV10 (U = 2.3 eV on Co)", "starting_structure": "a calculated one from the Alexandria database"}}, "values": {"exfoliation_energy_meV_per_Å2": 12.3, "exfoliation_energy_meV_per_atom": 46, "layer_band_gap_eV": 3.31, "layer_gap_is_direct": null, "layer_least_direct_gap_eV": 3.37, "layer_least_direct_gap_at": "Γ", "layer_band_gap_hse06_eV": 4.39, "layer_ionisation_energy_eV": 7.89, "layer_electron_affinity_eV": 4.58, "layer_magnetic_order": "antiferromagnetic", "layer_thickness_between_outermost_nuclei_Å": 2.73, "layer_strain_when_freed_percent": 0.0, "layer_spacing_in_the_crystal_Å": 5.78, "shortest_contact_between_layers_Å": 3.7}, "ground_state": {"method": "r²SCAN+U+rVV10", "program": "dft", "energy_above_hull_meV_per_atom": 3, "magnetic_order": "antiferromagnetic"}, "notes_on_the_results": {"notes": ["The layer's gap comes out indirect, with its valence top at Γ and its conduction bottom at X, but by under 0.1 eV, too little for the method to settle.", "In HSE06, by the DFT code, at the same positions and without spin–orbit coupling, the layer's gap is 4.39 eV. The crystal's gap in HSE06 is 4.34 eV.", "The cell given is the layer's magnetic one, with 2 times the area of its chemical cell.", "Its electrons with a Hubbard U keep the orbitals that they fill in the crystal."]}, "run_times": {"this_property": ["r²SCAN+U+rVV10 single point, 7 runs (12 atoms, 70 k-points, spin-polarised): 6 to 10 s each on 16 vCPUs (AMD EPYC), summing to 53 s.", "r²SCAN+U+rVV10 single point, 2 runs (12 atoms, 14 k-points, spin-polarised, cell with vacuum): 44 to 56 s each on 4 vCPUs (Intel Xeon).", "r²SCAN+U+rVV10 relaxation in a fixed cell, 3 runs (12 atoms, 14 k-points, spin-polarised, cell with vacuum): from 11 s (3 steps) to 43 s (4 steps) on 16 vCPUs, summing to 66 s.", "r²SCAN+U+rVV10 single point with band energies, 2 runs (12 atoms, 14 k-points, spin-polarised, cell with vacuum): 26 s (bands at 35 k-points) and 58 s (bands at 53 k-points) on 16 vCPUs.", "HSE06 single point with band energies (12 atoms, 10 k-points, bands at 5 k-points, spin-polarised, cell with vacuum): 49 s on 32 vCPUs (Intel Xeon).", "HSE06 single point with band energies (12 atoms, 24 k-points, bands at 5 k-points, spin-polarised): 25 s on 16 vCPUs (AMD EPYC).", "Together these used 94 vCPU-minutes."]}}